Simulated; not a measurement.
{"formula": "Cs2CdGe3Se8", "space_group": "P2_12_12_1", "property": "relaxed structure and ground state", "method": {"name": "HSEsol", "program": "dft", "in_general": "The crystal is relaxed with density functional theory in a plane-wave PAW code, using HSEsol, a hybrid of PBEsol with a quarter of exact exchange at short range, with spin. DFT starts from a learned potential's guess (PET-MAD or PET-OMat) where that lies near the starting structure, and from the starting structure too where the guess goes far. A few collinear magnetic orders are tried wherever a moment survives, and the relaxation keeps the starting symmetry unless such an order lowers it. All this is at 0 K, for perfectly ordered crystals, without zero-point energy, spin–orbit coupling, a Hubbard U or long-range dispersion forces. Here r²SCAN relaxes each crystal first and searches its magnetic orders. HSEsol then relaxes it again on a coarser k-mesh, and its energy is corrected to the usual mesh by the change that r²SCAN shows between the two. In HSE06, where we tested it, that leaves an error of about 2 meV per atom in an insulator, and up to 20 in a metal. Where both functionals give a crystal no moments and a gap of over 0.15 eV, and r²SCAN shows that the coarser mesh displaces its structure, that is corrected in the same way."}, "values": {"volume_Å3_per_atom": 31.73, "density_g_per_cm3": 4.59, "formation_energy_eV_per_atom": -0.727, "magnetic_order": "none"}, "structure": {"cell": {"a": 7.716, "b": 12.997, "c": 17.716}, "sites": [["Cs", "4a", 0.2276, 0.1994, 0.3485], ["Cs", "4a", 0.2445, 0.1243, 0.9472], ["Cd", "4a", 0.0199, -0.0011, 0.6525], ["Ge", "4a", 0.0203, 0.5288, 0.346], ["Ge", "4a", 0.2335, 0.5529, 0.6775], ["Ge", "4a", 0.24, 0.5547, 0.0183], ["Se", "4a", 0.0009, 0.9166, 0.2614], ["Se", "4a", 0.0029, 0.4105, 0.4502], ["Se", "4a", 0.007, 0.1252, 0.7682], ["Se", "4a", 0.013, 0.118, 0.5317], ["Se", "4a", 0.2141, 0.3768, 0.641], ["Se", "4a", 0.2224, 0.1329, 0.1512], ["Se", "4a", 0.2312, 0.3779, 0.0535], ["Se", "4a", 0.2382, 0.3682, 0.8432]], "relaxed_in": "HSEsol", "starting_structure": "a measured one from the Crystallography Open Database", "before_relaxation": {"space_group": "P2_12_12_1", "cell": {"a": 7.705, "b": 12.682, "c": 17.821}, "sites": [["Cs", "4a", 0.2319, 0.1877, 0.3469], ["Cs", "4a", 0.2455, 0.1227, 0.9483], ["Cd", "4a", 0.0206, 0.0009, 0.6529], ["Ge", "4a", 0.0205, 0.527, 0.3455], ["Ge", "4a", 0.2355, 0.5508, 0.6759], ["Ge", "4a", 0.2397, 0.5618, 0.0166], ["Se", "4a", 0.002, 0.9136, 0.2626], ["Se", "4a", 0.0029, 0.4026, 0.4477], ["Se", "4a", 0.0079, 0.1244, 0.7716], ["Se", "4a", 0.0149, 0.1254, 0.5337], ["Se", "4a", 0.2187, 0.3691, 0.6398], ["Se", "4a", 0.2219, 0.1349, 0.1502], ["Se", "4a", 0.2316, 0.3803, 0.0514], ["Se", "4a", 0.2381, 0.3667, 0.8421]]}}, "measured": ["Measured at an unlisted temperature: a = 7.705 Å, b = 12.682 Å and c = 17.821 Å (Morris et al., Chemistry of Materials, 2013; COD 4001810). The relaxed volume is 2.0% larger. In the measured cell, the relaxed fractional coordinates put every atom within 0.16 Å of its measured place. One Cs atom's nearest Cs in the measured crystal lies at 4.33 Å, and in the relaxed one those two lie 4.56 Å apart. Either the calculation or the measurement may be at fault, since published coordinates are often much less sure than the cell."], "notes_on_the_results": {"notes": ["Relaxed Cs₂CdGe₃Se₈: space group P2_12_12_1, 56 atoms in the primitive cell, 31.73 Å³ per atom, 4.59 g/cm³", "Neighbours: Cs1 has 10 Se at 3.60 to 4.39 Å and 4 Ge at 4.40 to 4.57 Å [1 more Se at 4.90 Å]. Cs2 has 9 Se at 3.62 to 3.96 Å. Cd has 4 Se (2 at 2.62, 1 at 2.63 and 1 at 2.64 Å) [CdSe₄ tetrahedron, angles 99 to 116°]. Ge1, Ge2 and Ge3 have 4 Se at 2.29 to 2.40 Å [GeSe₄ tetrahedron, angles 97 to 117°]. Se1 and Se2 have 2 Ge at 2.36 to 2.40 Å (102 to 103° apart) and 3 Cs (2 at 3.71 to 3.87 and 1 at 4.35 to 4.39 Å). Se3 and Se6 have 1 Ge at 2.29 to 2.31 Å, 1 Cd at 2.62 to 2.63 Å (Ge–Se–Cd 96 to 103°) and 2 Cs at 3.60 to 3.76 Å. Se4 has 1 Ge at 2.30 Å, 1 Cd at 2.64 Å (Ge–Se–Cd 97°) and 3 Cs (1 at 3.79, 1 at 3.87 and 1 at 3.96 Å). Se5 has 2 Ge at 2.38 Å (83° apart) and 2 Cs at 3.89 and 4.09 Å. Se7 has 2 Ge at 2.38 and 2.39 Å (83° apart) and 3 Cs (1 at 3.76, 1 at 3.80 and 1 at 3.96 Å). Se8 has 1 Ge at 2.30 Å, 1 Cd at 2.62 Å (Ge–Se–Cd 104°) and 1 Cs at 3.67 Å. The shortest Ge–Ge distance is 3.16 Å and Cd–Ge 3.66 Å.", "Formation energy: −0.727 eV per atom, from bcc Cs (space group Im-3m), hcp Cd (space group P6_3/mmc), Ge (space group Fd-3m) and trigonal Se (space group P3_121).", "Magnetism: no moments.", "r²SCAN had relaxed the crystal to 33.02 Å³ per atom.", "Band gap (HSEsol): no result, since the search for the band edges couldn't be completed."]}, "run_times": {"this_calculation": ["The learned potential PET-MAD, first guess at the structure, which DFT may not use (56 atoms): 22 s on 4 vCPUs (AMD EPYC).", "r²SCAN single point, 4 runs (56 atoms): from 83 s to 2.4 min (both of those: 45 k-points) on 16 vCPUs, summing to 6.7 min.", "r²SCAN single point, 2 runs (56 atoms, 2 k-points): 26 to 35 s each on 4 vCPUs (AMD EPYC).", "r²SCAN relaxation, 3 runs (56 atoms): from 54 s (6 k-points, 6 steps) to 3.9 min (45 k-points, 7 steps) on 16 vCPUs, summing to 5.9 min.", "HSEsol relaxation (56 atoms, 2 k-points, 5 steps): 28 min on 32 vCPUs (Intel Xeon).", "HSEsol single point (56 atoms, 2 k-points): 11 min on 32 vCPUs (AMD EPYC).", "r²SCAN single point with band energies, 3 runs (56 atoms, 8 k-points): from 43 s (bands at 8 k-points) to 3.0 min (bands at 28 k-points) on 16 vCPUs (AMD EPYC), summing to 4.5 min.", "HSEsol single point with band energies, unfinished (56 atoms, 4 k-points, bands at 3 k-points): 10 h on 32 vCPUs (AMD EPYC).", "Together these used 346 vCPU-hours."]}}